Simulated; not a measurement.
{"formula": "Ge3Se4", "space_group": "C2/m", "property": "plasma frequency and Fermi velocity", "method": {"name": "r²SCAN", "program": "The DFT code and BoltzTraP2 26.3.1", "known_error": "In our tests on 28 metals, its plasma frequencies missed the measured ones by 13% in the median and were mostly too high, most of all in the magnets Fe and FeSn, at 1.7 and 2.6 times the measured."}, "notes": ["BoltzTraP2 interpolated the bands from 352 irreducible k-points. The sums over the Fermi surface are at 300 K, without spin–orbit coupling. The plasma frequency is Drude's, unscreened. All electrons are taken to have one mean free path λ, which isn't calculated. Correlations that make electrons heavier are left out."], "values": {"plasma_frequency_eV": 3.26, "rms_fermi_velocity_1e5_m_per_s": 5.36, "resistivity_times_mean_free_path_1e-16_ohm_m2": 26.0, "lowest_plasma_frequency_eV": 3.01, "highest_plasma_frequency_eV": 3.59, "resistivity_times_mean_free_path_along_best_axis_1e-16_ohm_m2": 22.4, "resistivity_times_mean_free_path_along_worst_axis_1e-16_ohm_m2": 28.3}, "structure": {"cell": {"a": 14.49, "b": 3.759, "c": 6.601, "beta": 116.31}, "sites": [["Ge", "2a", 0, 0, 0], ["Ge", "4i", 0.261, 0, 0.2813], ["Se", "4i", 0.126, 0, 0.4556], ["Se", "4i", 0.3742, 0, 0.0332]], "relaxed_in": "r²SCAN", "starting_structure": "a calculated one from the Alexandria database"}, "ground_state": {"method": "r²SCAN", "program": "dft", "energy_above_hull_meV_per_atom": 133, "magnetic_order": "none"}, "notes_on_the_results": {"notes": ["The plasma frequency is 3.59 eV at 4° from the normal to the bc plane, 3.14 along b and 3.01 at 4° from c, with a root mean square of 3.26.", "The resistivity times λ is 22.4 × 10⁻¹⁶ Ω m² at 3° from the normal to the bc plane, 28.2 along b and 28.3 at 3° from c, with a harmonic mean of 26.0."]}, "run_times": {"this_property": ["r²SCAN single point with band energies, 3 runs (7 atoms, 288 k-points): from 9 s (bands at 121 k-points) to 11 s (bands at 320 k-points) on 16 vCPUs (AMD EPYC), summing to 31 s.", "BoltzTraP2, band interpolation and Boltzmann transport, 2 runs (7 atoms, 3 bands): 5 s (121 irreducible k-points) and 6 s (352 irreducible k-points) on 4 vCPUs (Intel Xeon).", "Together these used 9.0 vCPU-minutes."]}}